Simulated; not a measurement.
{"formula": "Ca4Pd3", "space_group": "C2/m", "property": "relaxed structure and formation energy", "method": {"name": "r²SCAN", "program": "dft", "known_error": "On alloys and other crystals with few anions or none in our tests, it missed measured formation enthalpies by 0.05 eV per atom and volumes by 1.5% on average. Its competing phases and elements may have used any of our builds. Put on one zero, their energies agreed within 0.13 meV per atom in nine of ten, but about one magnetic run in fifty ended in another state."}, "notes": ["A learned potential took the relaxation's first steps, and DFT finished it. No distortion of lower symmetry was looked for, except any that an order of spins or orbitals brings, so the crystal may be unstable against one.", "The hull is built from a list of measured and predicted phases of these elements, in the same method. Most of those were relaxed by a learned potential and then loosely by DFT, which in a few left the potential's cell as it was.", "In our tests the cohesive energies of 22 transition metals missed by 0.4 eV per atom on average, and a compound carries its elements' errors in proportion.", "The states at the Fermi level are averaged over about 0.1 eV.", "A label such as Ca1 counts that element's sites, in the structure's order.", "The formation energy is relative to fcc Ca and fcc Pd (ferromagnetic in r²SCAN, unlike the real metal; the moments lower that metal by about 10 meV per Pd atom)."], "caution": "Some of these results are doubtful; see the notes after them.", "values": {"formation_energy_eV_per_atom": -0.575, "energy_above_hull_meV_per_atom": 60, "cohesive_energy_eV_per_atom": 3.52, "band_gap_eV": 0.0, "states_at_fermi_level_per_eV_per_atom": 0.49, "unenhanced_sommerfeld_coefficient_mJ_per_K2_per_mol_of_atoms": 1.15, "density_g_per_cm3": 4.36, "volume_Å3_per_atom": 26.1, "magnetic_order": "none", "dimensions_of_bonding": 3, "is_polar": false, "nearest_neighbours_Å": {"Ca–Pd": 2.89}, "neighbours": {"Ca1": "5 Pd (1 at 2.90, 3 at 3.04 and 1 at 3.12 Å) and 5 Ca (1 at 3.63 and 4 at 3.70 Å)", "Ca2": "5 Pd (2 at 2.89, 2 at 2.90 and 1 at 3.00 Å) and 4 Ca (1 at 3.54, 1 at 3.63 and 2 at 3.70 Å)", "Pd1": "6 Ca at 2.90 Å and 2 Pd at 3.05 Å", "Pd2": "7 Ca at 2.89 to 3.12 Å and 3 Pd (1 at 3.05 and 2 at 3.08 Å)"}, "lowest_mixture_of_other_formulas": [{"formula": "Ca3Pd2", "space_group": "R-3", "share_of_atoms": 0.714, "formation_energy_eV_per_atom": -0.621, "structure_is_from": "the Materials Project"}, {"formula": "CaPd", "space_group": "Cmcm", "share_of_atoms": 0.286, "formation_energy_eV_per_atom": -0.67, "structure_is_by_analogy": true}], "energy_above_that_mixture_meV_per_atom": 60}, "structure": {"cell": {"a": 13.888, "b": 4.604, "c": 5.997, "beta": 107.69}, "sites": [["Ca", "4i", 0.1631, 0, 0.792], ["Ca", "4i", 0.4125, 0, 0.7153], ["Pd", "2a", 0, 0, 0], ["Pd", "4i", 0.2172, 0, 0.3231]], "relaxed_in": "r²SCAN", "before_relaxation": {"source": "a calculated one from the Alexandria database", "space_group": "C2/m", "cell": {"a": 13.703, "b": 4.69, "c": 6.056, "beta": 108.11}, "sites": [["Ca", "4i", 0.1643, 0, 0.7898], ["Ca", "4i", 0.4153, 0, 0.7127], ["Pd", "2a", 0, 0, 0], ["Pd", "4i", 0.2156, 0, 0.3208]]}}, "notes_on_the_results": {"notes": ["Another structure of this formula, one built by analogy with a form of Ca₄Rh₃, in space group C2/c, lies 54 meV per atom below the crystal. That structure has a formation energy of −0.630 eV per atom and 25.5 Å³ per atom, and is listed with 14 atoms in its primitive cell. On its own mesh of k-points, that structure's gap is zero in r²SCAN.", "No lower state came from starting with parallel spins."]}, "run_times": {"relaxation_and_ground_state": ["The learned potential PET-MAD, first guess at the structure, which DFT may not use (7 atoms): 13 s on 4 vCPUs (Intel Xeon).", "r²SCAN single point, 4 runs (7 atoms): from 14 s (200 k-points, light settings) to 20 s (200 k-points, spin-polarised, light settings) on 4 vCPUs (Intel Xeon), summing to 63 s.", "r²SCAN single point (7 atoms, 576 k-points): 7 s on 16 vCPUs (Intel Xeon).", "r²SCAN relaxation (7 atoms, 243 k-points, 8 steps): 11 s on 16 vCPUs (AMD EPYC).", "r²SCAN single point with band energies (7 atoms, 240 k-points, bands at 372 k-points): 10 s on 16 vCPUs (Intel Xeon).", "Together these used 13 vCPU-minutes."]}}